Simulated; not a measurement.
{"formula": "RhSbS3", "space_group": "Pnma", "property": "doping limits", "method": {"name": "r²SCAN supercells of the charged native defects, at one k-point, corrected for their size, and set against HSE06's band edges", "program": "VASP 6.6.1, with our DFT code for the band edges and the permittivity, and pydefect 0.10.1 for the correction", "known_error": "Where two crystals' limits differed by 0.75 eV or more, the one with the lower value had reached the higher measured carrier density in 26 of 26 p-type pairs, mostly against three oxides, and 36 of 47 n-type ones, and in wide gaps the limits can be too hopeful by 0.7 eV or more."}, "notes": ["The limits are from vacancies of Rh, Sb and S; interstitial Rh, Sb and S; the antisites S on Rh, S on Sb, Rh on S, Sb on Rh and Sb on S. Net charges are in brackets, with any spin. With its electrons paired, each is taken at its usual charges, or, if it has none, at growing charges of both signs, up to one that is too great for it, and beyond 4 only as far as its ions' full charges lead. Unpaired electrons are tried where one of those states has a level for them. A listed state needn't be the defect's stable one anywhere in the gap, and at a high charge may include carriers that the host traps beside it. The supercell has 60 atoms, and its images lie 9.5 Å apart. There, at one mean-value k-point, away from Γ, VASP relaxed 86 defect structures with PBEsol, and then, with r²SCAN, each defect's best at each charge that it held. A relaxation stops, often at its first step in the second functional, once it is predicted to gain under 4 meV more in the first or 8 meV in the second, and that gain is counted. One that runs out of steps may have up to 50 meV left. The size correction (after Kumagai and Oba) uses a static permittivity of 17 to 46 by axis.", "A limit is the Fermi level at which the first of these native defects costs nothing, and says nothing of whether a dopant dissolves or is shallow."], "caution": "The crystal's structure or ground state is in some doubt; see the notes after the results.", "structure": {"cell": {"a": 8.754, "b": 3.666, "c": 12.498}, "sites": [["Rh", "4c", 0.1637, 0.25, 0.048], ["Sb", "4c", 0.0108, 0.25, 0.6697], ["S", "4c", 0.1745, 0.25, 0.4948], ["S", "4c", 0.2989, 0.25, 0.2109], ["S", "4c", 0.4952, 0.25, 0.6014]], "relaxed_in": "r²SCAN", "starting_structure": "a calculated one from the Alexandria database"}, "values": {"host_band_gap_eV": 1.24, "p_type_limit_above_valence_band_eV": 0.18, "n_type_limit_below_conduction_band_eV": 0.22, "growth_for_these_limits": "the best for each doping", "are_only_lower_bounds": true}, "ground_state": {"method": "r²SCAN", "program": "our DFT code", "energy_above_hull_meV_per_atom": 12, "magnetic_order": "none"}, "notes_on_the_results": {"notes": ["Aligned by the mean electrostatic potential, HSE06's valence-band top lies 0.34 eV below r²SCAN's, and its conduction-band bottom 0.14 eV above r²SCAN's, whose gap is 0.76 eV with the supercell's settings. These values leave out spin–orbit coupling, which hardly changes the ground state's gap. The chemical potentials are bounded by the crystal's competing phases, calculated in our DFT code with r²SCAN at 0 K. Any lower form of its own formula is ignored. These energies put the crystal 12 meV per atom above its competing phases of other formulas, which is within the functional's error, so it is taken as level with them, which narrows the chemical potentials' range or fixes them.", "p-type limit: 0.18 eV, counted from the valence-band top into the gap. With the Fermi level there, Sb on Rh (2+) costs nothing. By HSE06's edges that is too near the edge to tell whether p-type doping is hindered. This is with chemical potentials, counted from the elements at 0 K, of −1.25 eV for Rh, −0.55 eV for Sb and −0.23 eV for S, in equilibrium with solid RhSbS₄ from Alexandria, solid RhSbS from the Materials Project and solid RhS₂ (structure by analogy). The limit depends on how stable solid RhSbS₄ and solid RhS₂ really are, for which only a predicted structure was used.", "In that growth, with the Fermi level at the valence-band top, the formation energies, in the order in which the donors would pin it, are −0.37 eV for Sb on Rh (2+), 0.33 eV for interstitial Rh (3+), 0.34 eV for Sb on Rh (+, spin 1/2), 0.75 eV for interstitial Rh (2+, spin 1/2), 1.91 eV for interstitial Sb (4+, spin 1/2), 2.46 eV for interstitial Sb (5+), 1.53 eV for interstitial Sb (3+), 1.03 eV for the S vacancy (2+), 3.54 eV for Rh on S (3+), 1.44 eV for S on Sb (+), 1.47 eV for the S vacancy (+, spin 1/2), 3.14 eV for Rh on S (2+, spin 1/2), 1.65 eV for S on Rh (+) and 2.84 eV for Rh on S (+). Where a defect costs more at a greater charge, by these energies it never takes that charge with the Fermi level in the gap. Sb on Rh (2+) has 6 S at 2.51 to 2.60 Å, where Rh had 6 S at 2.35 to 2.41 Å.", "n-type limit: 0.22 eV, counted from the conduction-band bottom into the gap. With the Fermi level there, the Sb vacancy (3−) costs nothing. By HSE06's edges that is too near the edge to tell whether n-type doping is hindered. This is with chemical potentials, counted from the elements at 0 K, of −1.38 eV for Rh, −0.42 eV for Sb and −0.23 eV for S, in equilibrium with solid RhSbS₄ from Alexandria, solid RhSbS from the Materials Project and solid Sb₂S₃ from the Materials Project. The limit depends on how stable solid RhSbS₄ really is, for which only a predicted structure was used.", "In that growth, with the Fermi level at the conduction-band bottom, the formation energies, in the order in which the acceptors would pin it, are −0.66 eV for the Sb vacancy (3−), −0.47 eV for the Rh vacancy (3−), −0.10 eV for the Sb vacancy (2−, spin 1/2), 0.63 eV for the S vacancy (2−), 0.66 eV for the Rh vacancy (2−, spin 1/2), 1.51 eV for Rh on S (4−, spin 1/2), 1.46 eV for Rh on S (3−), 2.35 eV for S on Rh (3−), 1.70 eV for Rh on S (2−, spin 1/2), 1.75 eV for interstitial S (2−), 0.88 eV for Sb on S (−), 1.64 eV for S on Rh (−), 1.74 eV for the S vacancy (−, spin 1/2) and 1.77 eV for Rh on S (−). Where a defect costs more at a greater charge, by these energies it never takes that charge with the Fermi level in the gap. Around the Sb vacancy (3−), its 4 nearest S (at first 2.53 to 2.86 Å away) move about 0.05 Å outwards.", "S on Rh (3+), S on Rh (2+), Rh on S (5+) and Rh on S (4+) are left out, since each doesn't hold that charge here, and takes electrons from the valence band or from distant atoms. Interstitial S (−), S on Rh (5−), S on Rh (2−) and S on Rh (4−) are left out, since each doesn't hold that charge here, and gives electrons to the conduction band or to distant atoms. Whether a defect holds a charge was tested only in PBEsol or r²SCAN, so a state that is left out might be held with the Fermi level between r²SCAN's band edge and HSE06's. The p-type limit lies beyond r²SCAN's own band edge, so such a state could pin the Fermi level sooner. Rh on Sb wasn't calculated, being neutral at the ions' usual charges. But such an added ion may take another charge, so a limit may be too hopeful. A hole or an electron in a wide orbital that is made of a band's own states is taken to move with that band's edge from r²SCAN to HSE06. The formation energies above include that change, which is 0.68 eV for interstitial Sb (5+), 0.34 eV for interstitial Sb (4+, spin 1/2), 0.68 eV for Rh on S (+), 1.36 eV for Rh on S (3+), 1.02 eV for Rh on S (2+, spin 1/2), 0.34 eV for the S vacancy (−, spin 1/2), 0.34 eV for the Rh vacancy (2−, spin 1/2) and 0.29 eV for S on Rh (3−).", "The remaining notes are on the crystal's structure and ground state.", "Without spin–orbit coupling, a narrow gap in r²SCAN of a compound of Sb, Te, Hg or Tl can be too wide as well as too narrow."]}, "run_times": {"this_property": ["Our DFT code, r²SCAN single point (20 atoms, 30 k-points): 11 s on 4 vCPUs (Intel Xeon).", "Our DFT code, HSE06 single point with band energies (20 atoms, 48 k-points, bands at 6 k-points): 90 s on 32 vCPUs (AMD EPYC).", "Our DFT code, HSE06 single point (20 atoms, 48 k-points): 70 s on 32 vCPUs (AMD EPYC).", "Our DFT code, r²SCAN single point with band energies (20 atoms, 48 k-points, bands at 4 k-points): 37 s on 4 vCPUs (Intel Xeon).", "Our DFT code, r²SCAN DFPT Γ-point phonons, permittivity and Born charges with their ground state (20 atoms, 60 k-points, further k-points of its own for the field's response): 1.9 min on 16 vCPUs (AMD EPYC).", "pydefect, finite-size charge corrections, 117 runs: 2 to 3 s each on 4 vCPUs, summing to 4.1 min.", "Its runs, timed or not, include those on the perfect crystal, and any on an element, but not those behind its hull of competing phases."]}}